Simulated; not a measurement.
{"formula": "RhPt2Bi4", "space_group": "C2/m", "property": "optical response and colour of a metal", "method": {"name": "r²SCAN", "program": "dft", "known_error": "In our tests on 21 metals, its reflectance near 633 nm missed the measured one by 4 percentage points in the median, but by 19 to 28 in copper, TiN and AuAl₂, and in an earlier test by 38 in VN."}, "notes": ["The spectrum is that of independent particles, without local fields or spin–orbit coupling. The free electrons' damping isn't calculated, but taken as 0.1 eV. The transitions between bands are smeared by 0.1 eV, and their lifetimes, which would smooth peaks and dips, are left out.", "A reflectance is a flat surface's at normal incidence, and the colour is that of its mirror reflection in daylight. They and ε are means over polarisations. The film is free-standing and has that mean ε, and the sunlight is AM1.5G. The sphere is far smaller than the wavelength, and a value for a range is a mean over photon energy.", "The lowest plasmon is taken as the first energy at which ε₁ rises through zero with an ε₂ under 2, or under 5 if that zero is sharp. The strongest peak of energy loss can lie far higher. Over 8 eV ε₁ often grazes zero, so the plasmon can be many eV wide, and another zero could have counted. Its energy hasn't been tested against measurement."], "structure": {"cell": {"a": 13.268, "b": 4.18, "c": 7.127, "beta": 120.86}, "sites": [["Rh", "2a", 0, 0, 0], ["Pt", "4i", 0.2541, 0, 0.2676], ["Bi", "4i", 0.1175, 0, 0.459], ["Bi", "4i", 0.374, 0, 0.0368]], "relaxed_in": "r²SCAN", "starting_structure": "a calculated one from the Alexandria database"}, "values": {"unscreened_plasma_energy_of_free_electrons_eV": 4.79, "least_unscreened_plasma_energy_over_polarisations_eV": 3.8, "polarisation_of_plasmon_and_onset": "in the direction in which the crystal conducts best", "lowest_plasmon_eV": 16.13, "interband_onset_eV": null, "reflectance_percent": {"450 nm": 57, "550 nm": 60, "633 nm": 62, "650 nm": 63}, "permittivity_at_633_nm": {"ε1": -7.3, "ε2": 20}, "interband_ε2": {"0.5 eV": 73, "0.75 eV": 60, "1 eV": 64, "1.25 eV": 40, "1.5 eV": 29, "2 eV": 20, "3 eV": 14, "5 eV": 6.7}, "plasmonic_quality_−ε1/ε2_at_633_nm": 0.37, "colour_CIELAB": {"L*": 82, "a*": 1, "b*": 3, "C*": 3}, "sunlight_absorbed_by_an_opaque_piece_percent": 34, "daylight_through_a_10_nm_film_percent": 23, "width_of_hyperbolic_range_eV": 0.0, "absorption_of_a_small_sphere_in_water_um2_per_um3": {"400 to 700 nm": 15, "700 to 1350 nm": 3.6}, "mean_interband_ε2_from_800_to_2500_nm": 52}, "ground_state": {"method": "r²SCAN", "program": "dft", "energy_above_hull_meV_per_atom": 0, "magnetic_order": "none"}, "notes_on_the_results": {"notes": ["The free electrons' plasma energy is 4.79 eV (5.6 along b, 4.8 at 5° from c and 3.8 nearly perpendicular to the bc plane). The plasmon is given for light polarised in the direction in which the crystal conducts best. With the transitions between bands, the lowest plasmon lies at 16.13 eV, where that polarisation's ε₁ rises through zero and ε₂, with the free electrons' part, is 0.99.", "For light polarised in the direction in which the crystal conducts best, the ε₂ of the transitions between bands is already over 1 at 0.3 eV, the lowest energy that is looked at, so no onset is given. A clear window, in which it stays under 1 just above the plasmon, is looked for only where the plasmon lies under 5 eV.", "At 633 nm, depending on the polarisation, the reflectance runs from 58 to 64%, a contrast of 7 points by the unrounded values.", "The absorption of a small sphere of it in water has no strong, clear peak between 0.5 and 5 eV, but rises to 82 μm² per μm³ by 5 eV. The sphere's plasmon needs ε₁ near −3.5 and a small ε₂.", "From 0.61 eV to 1.02 eV, ε₁ is negative for one polarisation and positive for another. But to count as hyperbolic it has to be larger in size than ε₂ in both, and no such range is 0.05 eV wide. Within that stretch it comes nearest at 0.80 eV, where ε is −33 + 70i along b and 18 + 55i nearly perpendicular to the bc plane."]}, "run_times": {"this_property": ["r²SCAN single point with independent-particle optics (7 atoms, 384 k-points, 63 empty bands): 98 min on 4 vCPUs (AMD EPYC)."]}}